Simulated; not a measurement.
{"formula": "Ba2LaTi2O7", "space_group": "I4/mmm", "property": "Bader charges", "method": {"name": "r²SCAN+U (U = 1.4 eV on Ti), with Bader's analysis of the density", "program": "our DFT code", "known_error": "In our tests on over 100 crystals, our DFT code's and VASP's mean charges of an element differed by 0.01 e in the median, and by about 0.3 e at most, in perchlorates, where our DFT code's match a calculation with all the electrons."}, "notes": ["Sites are numbered by element in the order of the structure's list, and are given only where an element's atoms differ by 0.05 e or more.", "A Bader charge is not an oxidation state: in a salt it's usually smaller, and in an alloy it also counts how the atoms share the space.", "Our own script averages the atoms' charges, and gives any maximum of the density on a bond between two like atoms of a non-metal or metalloid to those atoms.", "Electrons between the atoms, as in an electride, count as an atom's unless the density has a maximum there.", "The remaining notes are on the crystal's structure and ground state.", "r²SCAN+U can choose the wrong magnetic order, or give one to a crystal that really has none.", "A U can give moments to a compound with one d electron that really has none, as it does the metal SrVO₃, and VO₂, whose ions really pair."], "caution": "The crystal's structure or ground state is in some doubt; see the notes after the results.", "structure": {"cell": {"a": 4.008, "c": 21.002}, "sites": [["Ba", "4e", 0, 0, 0.182], ["La", "2a", 0, 0, 0], ["Ti", "4e", 0, 0, 0.4063], ["O", "2b", 0, 0, 0.5], ["O", "4e", 0, 0, 0.3129], ["O", "8g", 0, 0.5, 0.0869]], "relaxed_in": "r²SCAN+U (U = 1.4 eV on Ti)", "starting_structure": "a calculated one, made by putting other elements into a structure from the Materials Project or the Crystallography Open Database and relaxing it with the learned potential PET-OMat"}, "values": {"mean_charges_e": {"Ba": 1.53, "La": 2.16, "Ti": 2.21, "O": -1.38}, "charges_of_unlike_sites_e": {"O1": -1.34, "O2": -1.41, "O3": -1.37}, "mean_basin_volumes_Å3": {"Ba": 23.0, "La": 17.8, "Ti": 7.1, "O": 13.0}}, "ground_state": {"method": "r²SCAN+U", "program": "our DFT code", "energy_above_hull_meV_per_atom": 8, "magnetic_order": "antiferromagnetic"}, "notes_on_the_results": {"notes": ["The remaining notes are on the crystal's structure and ground state.", "In its magnetic order, a distortion strains the crystal by up to 0.4%, which is averaged out in the structure that is given.", "The ground state's Fermi level lies about 0.8 eV above a gap of about 2.6 eV, with 2 electrons between them for every 24 atoms.", "The crystal comes out as a metal with its U, which suits insulators: a U favours moments, and an order of charges or orbitals that would open a gap can be missed."]}, "run_times": {"this_property": ["Our DFT code, r²SCAN+U single point with Bader charges (24 atoms, 288 k-points, spin-polarised): 78 s on 16 vCPUs (AMD EPYC)."]}}